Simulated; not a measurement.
{"formula": "CaFeO2I", "space_group": "C2/m", "property": "magnetocrystalline anisotropy and orbital moments", "method": {"name": "r²SCAN with spin–orbit coupling, in the projected form, by second variation", "program": "dft", "known_error": "On insulators with first-row d³ or high-spin d⁵ ions in our tests, it missed the measured anisotropy by up to 0.35 meV per magnetic atom. On eight of those in the DFT code, second variation missed by up to 0.13 meV, which was half of that crystal's measured value, and gave the wrong sign for one with a tiny anisotropy. r²SCAN has no unique form for spins that can tilt. On 60 random magnets with small cells, in the DFT code but with older PAW data and coarser k-meshes, the spin–orbit part in its multicollinear form, which we trust less, differed from the projected form's by a median of 21%, and had the other sign for 6. In the projected form, second variation came within 10% of self-consistent runs for 56 of the 58 of those that had both."}, "notes": ["These values belong to the calculated collinear order, which may well not be the real one, and another order would have others.", "The anisotropy is for 0 K, and includes the dipolar energy. We haven't tested the orbital moments against measurements.", "An element's sites are numbered as they come in the structure.", "The remaining notes are on the crystal's structure and ground state.", "In our tests on oxides, the gap in r²SCAN with a U missed measured ones by 0.5 eV on average, and was about as often too wide as too narrow.", "r²SCAN+U can choose the wrong magnetic order, or give one to a crystal that really has none."], "caution": "Some of these results are doubtful; see the notes after them.", "structure": {"cell": {"a": 9.971, "b": 3.955, "c": 10.973, "beta": 100.94}, "sites": [["Ca", "4i", 0.0919, 0, 0.2239], ["Fe", "4i", 0.3618, 0, 0.0001], ["O", "4i", 0.1769, 0, 0.036], ["O", "4i", 0.4802, 0, 0.8731], ["I", "4i", 0.1712, 0, 0.6522]], "relaxed_in": "r²SCAN+U (U = 2.5 eV on Fe)", "starting_structure": "a calculated one from the Open Quantum Materials Database"}, "values": {"anisotropy_constant_MJ_per_m3": 0.13, "anisotropy_energy_meV_per_magnetic_atom": 0.087, "easy_axis": "[0.63 1 −0.40]", "hard_axis": "[0.93 −0.27 1]", "direction_is_clear_of_the_known_error": false, "orbital_moments_μB": {"spins along [0.63 1 −0.40]": {"Fe": 0.018, "O2": 0.002}, "spins along [−0.12 1 0.12]": {"Fe": 0.017, "O2": 0.001}}}, "ground_state": {"method": "r²SCAN+U", "program": "dft", "energy_above_hull_meV_per_atom": 28, "magnetic_order": "antiferromagnetic"}, "notes_on_the_results": {"notes": ["In the calculated order, spins are opposed in all of the Fe–Fe pairs at 2.76 Å and in half at 2.98 Å. The real crystal's pattern can be another.", "Spin–orbit coupling is added to the collinear state by second variation. In r²SCAN the spin moments within atomic spheres are Fe ±3.69, O1 ±0.12, O2 ±0.06 μB. This calculation leaves out the U, so its moments and gap differ from the ground state's. Without spin–orbit coupling, and on a rough k-mesh, the gap is about 1.3 eV.", "The easiest direction comes out as [0.63 1 −0.40]. Spins along [−0.12 1 0.12] cost 0.087 meV per magnetic atom more, and along [0.93 −0.27 1], the hardest, 0.277. The barrier between the first two is K = 0.131 MJ/m³. In our tests on insulators semilocal functionals have missed by as much as this K, so which direction is easiest is in some doubt. The order has less symmetry than the crystal, and this is for the domain whose spins are reversed by the shortest step along [110] and kept by that along [1 −1 0].", "In meV per magnetic atom, the energy along [−0.12 1 0.12] less that along [0.63 1 −0.40] is made of +0.046 from spin–orbit coupling in second variation and +0.041 from the dipolar fields between the atoms (without a sample's shape). Half the change in each element's spin–orbit energy is Ca −0.001, Fe +0.034, O −0.004, I +0.017. That splits what two elements cause together equally between them, and would add up to the first part if second order were exact.", "Orbital moments are means over a site's atoms, projected on orthogonalised (Löwdin) atomic orbitals, in second variation, and positive where parallel to the atom's spin.", "The dipolar part is summed over the spin density of the run without spin–orbit coupling. It leaves out each atom's field on itself, taking an atom to be all the points that lie nearest to it. With touching spheres as the atoms, it would be +0.038 meV per magnetic atom, in place of +0.041.", "In its projected form, r²SCAN sees the spin density only along the direction that is being tested, so a tilt of the spins away from that direction has no exchange field.", "The finest k-mesh has 240 points, with a smearing of 0.05 eV. The directions are compared by their free energies at that smearing. The PAW data and the cutoff, of 594 eV, are the defaults of the DFT code.", "The remaining notes are on the crystal's structure and ground state.", "The crystal's relaxation moved far from the starting structure."]}, "run_times": {"this_property": ["r²SCAN single point (20 atoms, 30 k-points, spin-polarised): 17 s on 8 vCPUs (Intel Xeon).", "NumPy and SciPy, dipolar sum over the spin density: 31 s on 8 vCPUs (Intel Xeon).", "r²SCAN single point with force-theorem magnetic anisotropy, continued from the converged state, 2 runs (20 atoms, 30 k-points, spin-polarised): 58 s and 4.7 min (240-point k-mesh for the non-self-consistent bands) on 8 vCPUs (Intel Xeon).", "Together these used 52 vCPU-minutes."]}}